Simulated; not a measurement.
{"formula": "HfTaC2", "space_group": "R-3m", "property": "Bader charges", "method": {"name": "r²SCAN, with Bader's analysis of the density", "program": "our DFT code", "known_error": "In our tests on over 100 crystals, our DFT code's and VASP's mean charges of an element differed by 0.01 e in the median, and by about 0.3 e at most, in perchlorates, where our DFT code's match a calculation with all the electrons."}, "notes": ["A Bader charge is not an oxidation state: in a salt it's usually smaller, and in an alloy it also counts how the atoms share the space.", "Our own script averages the atoms' charges, and gives any maximum of the density on a bond between two like atoms of a non-metal or metalloid to those atoms.", "Electrons between the atoms, as in an electride, count as an atom's unless the density has a maximum there.", "The values leave out spin–orbit coupling."], "values": {"mean_charges_e": {"Hf": 2.03, "Ta": 2.04, "C": -2.04}, "mean_basin_volumes_Å3": {"Hf": 10.8, "Ta": 10.9, "C": 12.6}}, "structure": {"cell": {"a": 3.209, "c": 15.779}, "sites": [["Hf", "3a", 0, 0, 0], ["Ta", "3b", 0, 0, 0.5], ["C", "6c", 0, 0, 0.2468]], "relaxed_in": "r²SCAN", "starting_structure": "a calculated one from the Materials Project"}, "ground_state": {"method": "r²SCAN", "program": "our DFT code", "energy_above_hull_meV_per_atom": 0, "magnetic_order": "none"}, "run_times": {"this_property": ["Our DFT code, r²SCAN single point with Bader charges (4 atoms, 5,324 k-points): 11 s on 4 vCPUs (AMD EPYC)."]}}